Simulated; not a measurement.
{"formula": "Sr3NiRu2O9", "space_group": "P-3m1", "property": "effective masses", "method": {"name": "r²SCAN+U without spin–orbit coupling or phonons, as the bare bands' conductivity masses, averaged over each edge's carriers at 300 K", "program": "The DFT code and BoltzTraP2 26.3.1"}, "notes": ["A carrier's mass is the harmonic mean over directions.", "The distance to the next band is the least at one k-point, among the states within 0.1 eV of the edge.", "The moments are held in their order, which a real crystal may have lost at 300 K. Another order, even of nearly the same energy, can halve or double a heavy mass.", "Values are capped at 50 mₑ. A heavier mass is only rough, and the interpolation's noise can make it far too light.", "These masses can depend strongly on the U, and with the same U two codes differed by a quarter in one of our tests. Real carriers in such a crystal may hop as small polarons, which are left out.", "The remaining notes are on the crystal's structure and ground state.", "r²SCAN+U can choose the wrong magnetic order, or give one to a crystal that really has none."], "caution": "Some of these results are doubtful; see the notes after them.", "values": {"electron_mass_mₑ": 6.6, "electron_masses_by_direction_mₑ": {"in the ab plane": 4.5, "along c": "over 50"}, "electron_density_of_states_mass_mₑ": 11, "effective_density_of_conduction_states_at_300_K_per_cm3": 9e+20, "distance_to_the_next_conduction_band_of_its_spin_eV": 0.01, "hole_mass_mₑ": 3.8, "hole_masses_by_direction_mₑ": {"in the ab plane": 2.6, "along c": "over 50"}, "hole_density_of_states_mass_mₑ": 14, "effective_density_of_valence_states_at_300_K_per_cm3": 1.3e+21, "distance_to_the_next_valence_band_of_its_spin_eV": 0.0}, "structure": {"cell": {"a": 5.55, "c": 6.813}, "sites": [["Sr", "1a", 0, 0, 0], ["Sr", "2d", "1/3", "2/3", 0.3403], ["Ni", "1b", 0, 0, 0.5], ["Ru", "2d", "1/3", "2/3", 0.8294], ["O", "3e", 0.5, 0, 0], ["O", "6i", 0.1706, 0.8294, 0.6723]], "relaxed_in": "r²SCAN+U (U = 2.4 eV on Ni)", "starting_structure": "a calculated one from the Alexandria database"}, "ground_state": {"method": "r²SCAN+U", "program": "dft", "energy_above_hull_meV_per_atom": 0, "magnetic_order": "antiferromagnetic"}, "notes_on_the_results": {"notes": ["Electrons: 4.45 mₑ in the ab plane and 360 along c, with a harmonic mean of 6.64. Their density-of-states mass, with all bands and valleys, is 10.9 mₑ. At the edge's own wavevector, the next band of its spin lies 0.10 eV higher. Among the states within 0.1 eV of the edge, that vertical distance falls to about 0.01 eV.", "Holes: 2.60 mₑ in the ab plane and 58 along c, with a harmonic mean of 3.82. Their density-of-states mass, with all bands and valleys, is 14.0 mₑ. At the edge's own wavevector, the next band of its spin lies 0.02 eV lower. Among the states within 0.1 eV of the edge, that vertical distance falls to zero.", "The gap of these bands, 1.20 eV, is well under HSE06's, 2.49, but HSE06 can overstate the gaps of such compounds, so either may be the nearer.", "The magnetic cell is twice as large as the crystal's primitive cell. That folds the bands, so the next band can be the same one, brought from another wavevector.", "The remaining notes are on the crystal's structure and ground state.", "The crystal has moments on Ru, which has no U, and in our tests on such compounds the gap in r²SCAN+U was typically a third of HSE06's.", "The ground state leaves out spin–orbit coupling, which is strong on Ru, and can change or remove the moments, and with them the order and any gap."], "on_the_method": {"known_error": "We have no test on magnets or on bands as narrow as its electrons' and holes', whose masses depend strongly on the functional and the U, and whose real carriers often hop as small polarons."}}, "run_times": {"this_property": ["r²SCAN+U single point with band energies, 7 runs (30 atoms, 144 k-points, spin-polarised): from 17 s (bands at 1 k-point) to 3.1 min (bands at 320 k-points) on 16 vCPUs (AMD EPYC), summing to 9.4 min.", "BoltzTraP2, band interpolation and Boltzmann transport (30 atoms, 24 bands, 417 irreducible k-points): 13 s on 4 vCPUs (AMD EPYC).", "Together these used 2.5 vCPU-hours."]}}